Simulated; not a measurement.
{"formula": "Ba5RhBr5", "space_group": "C2/m", "property": "orbital make-up of the electronic states", "method": {"name": "r²SCAN+rVV10, with Löwdin's projections of the states", "program": "our DFT code", "known_error": "In our tests on 61 crystals, our DFT code and VASP agreed within 0.05 eV on a centre and 1 point on a share nine times in ten, but another choice of orbitals often changes a share by 10 to 60% of itself, and typically moves a centre by 0.1 eV, or by 0.3 for an early metal's d and 0.7 for a metal's p."}, "notes": ["Our DFT code projects the states on free atoms' orbitals, made orthogonal by Löwdin's method, and our own script averages over energy, so counts and shares are approximate.", "A shell's centre is the mean energy of the middle 80% of its filled states, over all its element's atoms, and its marks are the means around their 10% and 90% points. Its count includes its share of the bonds, so a formally empty shell has one too.", "Energies are from the valence-band top, and states are counted down to −12 eV, or −17 for Ba 5p and Br 4p. A shell may have gaps between its marks, so its centre is a mean and needn't be a level. Weight in a distant band can pull a mark far out, and the centre too.", "The shares of the highest filled and the lowest empty state are means over any states that are degenerate with them. Those within 0.3 eV can differ, since a flatter band nearby can outweigh that state.", "The rest of the states lies in shells that aren't named, such as most elements' outer s, or in no orbital, as between the atoms. Most metals' empty p shells aren't projected on, so their neighbours' counts and shares take in part of that weight.", "The empty d shell of Ba is projected on for the shares, and not for the counts.", "The d shell of Ba is wide enough to take in part of the neighbours' states, so its weight in the filled states can be too high.", "These states are calculated without spin–orbit coupling, which would split Ba 5p and Br 4p.", "The remaining notes are on the crystal's structure and ground state.", "r²SCAN+rVV10 can choose the wrong magnetic order, or give one to a crystal that really has none."], "caution": "The crystal's structure or ground state is in some doubt; see the notes after the results.", "structure": {"cell": {"a": 15.11, "b": 6.576, "c": 9.315, "beta": 107.12}, "sites": [["Ba", "2a", 0, 0, 0], ["Ba", "4i", 0.3467, 0, 0.6862], ["Ba", "4i", 0.3639, 0, 0.1519], ["Rh", "2b", 0, 0.5, 0], ["Br", "2d", 0, 0.5, 0.5], ["Br", "4i", 0.1777, 0, 0.8461], ["Br", "4i", 0.1928, 0, 0.333]], "relaxed_in": "r²SCAN+rVV10", "starting_structure": "a calculated one from the Alexandria database"}, "values": {"filled_shells": {"Ba 5p": {"electrons_per_atom": 5.9, "centre_eV": -14.88, "lower_mark_eV": -15.2, "upper_mark_eV": -14.5}, "Rh 4d": {"electrons_per_atom": 9.0, "centre_eV": -2.15, "lower_mark_eV": -2.4, "upper_mark_eV": -1.8}, "Br 4p": {"electrons_per_atom": 5.8, "centre_eV": -5.81, "lower_mark_eV": -6.3, "upper_mark_eV": -5.4}}, "shares_within_0.3_eV_of_the_valence_band_top_percent": {"Ba 5d": 68, "Br 4p": 3, "Rh 4d": 2, "the rest": 26}, "shares_within_0.3_eV_of_the_conduction_band_bottom_percent": {"Ba 5d": 72, "Rh 4d": 3, "Br 4p": 3, "the rest": 22}, "shares_of_the_highest_filled_state_percent": {"Ba 5d": 67, "Br 4p": 4, "Rh 4d": 3, "the rest": 26}, "shares_of_the_lowest_empty_state_percent": {"Ba 5d": 66, "Rh 4d": 4, "Br 4p": 3, "the rest": 26}}, "ground_state": {"method": "r²SCAN+rVV10", "program": "our DFT code", "energy_above_hull_meV_per_atom": 44, "magnetic_order": "antiferromagnetic"}, "notes_on_the_results": {"notes": ["The highest energy at which Ba 5p holds most of the states is −14.37 eV, and the next band begins 7.90 eV above that.", "The remaining notes are on the crystal's structure and ground state.", "In its magnetic order, a distortion strains the crystal by up to 0.2% and shifts atoms by up to 0.01 Å, which is averaged out in the structure that is given.", "In r²SCAN+rVV10, a gap as narrow as this crystal's is often half the real one, or less."]}, "run_times": {"this_property": ["Our DFT code, r²SCAN+rVV10 single point with density of states, 2 runs (22 atoms, 36 k-points, 252-point k-mesh for the density of states, spin-polarised): 9.4 to 13 min each on 16 vCPUs (Intel Xeon).", "Of these, the runs added for the analysis of the shells (methods run: r²SCAN+rVV10) used 2.5 vCPU-hours.", "Of these, the runs added for the analysis of the band edges (methods run: r²SCAN+rVV10) used 3.5 vCPU-hours.", "A calculation may also rest on runs that weren't added for it."]}}